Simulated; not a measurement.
{"formula": "CoSbS", "space_group": "Pmn2_1", "property": "plasma frequency and Fermi velocity", "method": {"name": "r²SCAN", "program": "The DFT code and BoltzTraP2 26.3.1", "known_error": "In our tests on 28 metals, its plasma frequencies missed the measured ones by 13% in the median and were mostly too high, most of all in the magnets Fe and FeSn, at 1.7 and 2.6 times the measured."}, "notes": ["BoltzTraP2 interpolated the bands from 850 irreducible k-points. The sums over the Fermi surface are at 300 K, without spin–orbit coupling. The plasma frequency is Drude's, unscreened. All electrons are taken to have one mean free path λ, which isn't calculated. Correlations that make electrons heavier are left out.", "The remaining notes are on the crystal's structure and ground state.", "A real form can lie above another if it is made at high pressure or temperature. DFT can also misrank two forms, as r²SCAN puts rutile above anatase, and hcp Co above bcc."], "caution": "Some of these results are doubtful; see the notes after them.", "structure": {"cell": {"a": 3.624, "b": 4.844, "c": 5.817}, "sites": [["Co", "2a", 0, 0.2199, 0], ["Sb", "2a", 0, 0.4638, 0.3736], ["S", "2a", 0, 0.0433, 0.6351]], "relaxed_in": "r²SCAN", "starting_structure": "a measured one from the Crystallography Open Database"}, "values": {"plasma_frequency_eV": 0.4, "rms_fermi_velocity_1e5_m_per_s": 1.68, "resistivity_times_mean_free_path_1e-16_ohm_m2": 542, "lowest_plasma_frequency_eV": 0.34, "highest_plasma_frequency_eV": 0.47, "resistivity_times_mean_free_path_along_best_axis_1e-16_ohm_m2": 432, "resistivity_times_mean_free_path_along_worst_axis_1e-16_ohm_m2": 691}, "ground_state": {"method": "r²SCAN", "program": "dft", "energy_above_hull_meV_per_atom": 10, "magnetic_order": "none"}, "notes_on_the_results": {"notes": ["The plasma frequency is 0.47 eV along a, 0.39 along c and 0.34 along b, with a root mean square of 0.40.", "The resistivity times λ is 432 × 10⁻¹⁶ Ω m² along a, 563 along c and 691 along b, with a harmonic mean of 542.", "In this method it has few carriers, whose number rests on a slight overlap of the bands, so these figures are only rough.", "The remaining notes are on the crystal's structure and ground state.", "The crystal lies 10 meV per atom above another structure of this formula, a measured one (COD 9004094) in space group Pbca.", "The ground state's bands, in r²SCAN, touch or overlap only slightly, and that functional can close a real gap."]}, "run_times": {"this_property": ["r²SCAN single point with band energies (6 atoms, 420 k-points, bands at 138 k-points): 20 s on 4 vCPUs (AMD EPYC).", "r²SCAN single point with band energies, 4 runs (6 atoms, 420 k-points): from 9 s (bands at 320 k-points) to 13 s (bands at 850 k-points) on 16 vCPUs (AMD EPYC), summing to 42 s.", "BoltzTraP2, band interpolation and Boltzmann transport, 3 runs (6 atoms, 3 bands): from 2 s (138 irreducible k-points) to 5 s (850 irreducible k-points) on 4 vCPUs (Intel Xeon), summing to 10 s.", "Together these used 13 vCPU-minutes."]}}